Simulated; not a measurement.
{"formula": "Ag2MgSiS4", "space_group": "I-4", "property": "surface energy and band edges", "of": {"face": "(1 1 2)", "terminations": ["S, with 2 S at 0.12 Å beneath it as cut", "S, with Ag2MgSi at 2.13 Å beneath it as cut"]}, "method": {"name": "r²SCAN on a slab, with HSE06 for the band edges that are marked so", "program": "dft", "known_error": "In our tests on ten faces, ionisation energies were on average 0.4 eV off in HSE06 and 0.8 in r²SCAN, and up to 1.1 and 1.7 too low (MgO), and seven faces' affinities 0.3 and 0.4 eV off on average, and up to 0.9 and 1.2; the surface energy is untested."}, "notes": ["The band edges are the crystal's own, and leave out the face's states in the gap, which either side may hold.", "The cut breaks 7.4 Ag–S (2.54 to 2.60 Å) and 3.7 Mg–S (2.44 Å) bonds per nm², for the two new faces together.", "The slab's two sides differ, so its energy and stress are their means, and any pair of numbers is in the order of the terminations.", "The slab is bare and stoichiometric. A learned potential (PET-OMat) chose its cut and starting positions, from which r²SCAN relaxed it, with its middle held. A reconstruction may have been missed.", "The remaining notes are on the crystal's structure and ground state.", "r²SCAN puts Cu's and Ag's filled d levels too high, so such a compound's gap is typically 0.6 to 1.1 eV too narrow, and can close."], "structure": {"cell": {"a": 5.714, "c": 10.617}, "sites": [["Ag", "2a", 0, 0, 0], ["Ag", "2c", 0, 0.5, 0.25], ["Mg", "2b", 0, 0, 0.5], ["Si", "2d", 0, 0.5, 0.75], ["S", "8g", 0.2088, 0.276, 0.6348]], "relaxed_in": "r²SCAN", "starting_structure": "a calculated one from the Alexandria database", "slab": {"atoms": 48, "thickness_A": 19.3, "surface_cell": {"a": 6.67, "b": 8.08, "gamma": 90.0}}}, "values": {"mean_surface_energy_J_per_m2": 0.59, "ionisation_energy_eV": [6.5, 6.98], "electron_affinity_eV": [4.24, 4.72], "ionisation_energy_hse06_eV": [7.02, 7.51], "electron_affinity_hse06_eV": [4.09, 4.58], "filled_surface_states_above_valence_top_eV": 0.54, "mean_tensile_surface_stress_averaged_over_directions_N_per_m": 0.0, "outer_atoms_move_out_from_slab_middle_A": [{"S": 0.23}, {"S": 0.08}]}, "ground_state": {"method": "r²SCAN", "program": "dft", "energy_above_hull_meV_per_atom": 6, "magnetic_order": "none"}, "run_times": {"this_property": ["The learned potential PET-OMat, first guess at the structure, which DFT may not use (8 atoms): 11 s on 4 vCPUs (AMD EPYC).", "The learned potential PET-OMat, screening and relaxations of candidate slabs, 5 runs (at most 128 atoms): from 60 s (1 face) to 5.8 min (14 faces) on 16 vCPUs, summing to 13 min.", "r²SCAN single point, 24 runs: from 16 s (48 atoms, 4 k-points, cell with vacuum) to 8.3 min (128 atoms, 30 k-points, cell with vacuum) on 16 vCPUs (AMD EPYC), summing to 30 min.", "r²SCAN single point, 9 runs: from 6 s (8 atoms, 60 k-points) to 19 s (32 atoms, 4 k-points, cell with vacuum) on 4 vCPUs, summing to 1.9 min.", "r²SCAN relaxation in a fixed cell, 4 runs (cell with vacuum): from 24 s (32 atoms, 6 k-points, 6 steps) to 87 s (80 atoms, 4 k-points, 8 steps) on 16 vCPUs (AMD EPYC), summing to 3.6 min.", "r²SCAN single point with band energies, 2 runs (cell with vacuum): 45 s (48 atoms, 9 k-points, bands at 20 k-points) and 2.5 min (80 atoms, 6 k-points, bands at 14 k-points) on 16 vCPUs (AMD EPYC).", "r²SCAN single point with band energies (8 atoms, 4×4×4 k-mesh, bands at 1 k-point): 8 s on 4 vCPUs (Intel Xeon).", "HSE06 single point with band energies (8 atoms, 4×4×4 k-mesh, bands at 1 k-point): 19 s on 16 vCPUs (AMD EPYC).", "HSE06 single point, 2 runs (4 k-points, cell with vacuum): 6.4 min (32 atoms) and 25 min (48 atoms) on 16 vCPUs.", "Together these used 22 vCPU-hours.", "These runs were for 8 cuts of its faces together."]}}